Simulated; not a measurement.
{"formula": "Ce3TaO6Br3", "space_group": "P6_3/m", "property": "magnetic ground state among collinear orders", "method": {"name": "r²SCAN+U (U = 1 eV on Ce)", "program": "dft", "known_error": "On oxides and halides of Ce and uranium we have tested it on only two measured magnets, which are too few to give its error."}, "notes": ["The moments are spins alone, and a site's is that within a sphere whose radius is about 0.4 of its atom's shortest bond.", "The values with spin–orbit coupling rest on a further run, with no atom moved and the spins started along c. All the others leave it out. A small change in Ce's spin doesn't show that the coupling matters little.", "The polarisation is averaged over about 0.1 eV.", "The electrons with a U may settle in several states, and this is the lowest that a search found in this cell. The moment on Ce is the spin alone, without the orbital moment, which opposes the spin and is usually larger."], "caution": "Some of these results are doubtful; see the notes after them.", "values": {"magnetic_order": "ferromagnetic", "kind_of_order_is_decided_in_this_method": false, "net_moment_μB_per_formula_unit": 2.0, "magnetisation_T": 0.11, "site_moments_μB": {"Ce": 0.65}, "spin_polarisation_at_fermi_level_percent": 100, "whole_band_gap_of_the_insulating_spin_eV": 2.97, "with_spin_orbit": {"sizes_of_spin_moments_μB": {"Ce": 0.64}, "net_spin_moment_μB_per_formula_unit": 1.96}, "without_it_on_the_same_k_points": {"sizes_of_spin_moments_μB": {"Ce": 0.65}, "net_spin_moment_μB_per_formula_unit": 2.0}, "list_of_orders": [{"order": "parallel spins", "energy_meV_per_magnetic_atom": 0}, {"order": "spins opposed in half of the Ce–Ce pairs at 3.86 Å and none at 6.37 Å", "energy_meV_per_magnetic_atom": 1.1}, {"order": "spins opposed in all of the Ce–Ce pairs at 3.86 Å and none at 6.37 Å", "energy_meV_per_magnetic_atom": 2.1}, {"order": "spins opposed in 1/3 of the Ce–Ce pairs at 3.86 Å and 1/3 at 6.37 Å", "energy_meV_per_magnetic_atom": 2.2}]}, "structure": {"cell": {"a": 9.55, "c": 5.521}, "sites": [["Ce", "6h", 0.4198, 0.0831, 0.25], ["Ta", "2c", "1/3", "2/3", 0.25], ["O", "12i", 0.1571, 0.5297, 0.018], ["Br", "6h", 0.0485, 0.8039, 0.25]], "relaxed_in": "r²SCAN+U (U = 1 eV on Ce)", "starting_structure": "a guess, made by putting other elements into another crystal's structure, and relaxing or resizing it with learned potentials"}, "ground_state": {"method": "r²SCAN+U", "program": "dft", "energy_above_hull_meV_per_atom": 0}, "notes_on_the_results": {"notes": ["By their coarse meshes of k-points, the list's energies can be several meV off.", "The magnetic order is undecided, since the lowest states are too close to rank with confidence. One of them has opposed spins and no net moment, and the values are for another. The pairs that Br bridges at over 140° are Ce–Br–Ce at 6.37 Å (169°).", "This is the lowest state found from 14 collinear starts. The list's distances and energies, per Ce, are from rougher runs with fewer k-points, on the structure relaxed from parallel spins. With the full k-points, and relaxed only where that promised a gain, the best other state lies 1.0 meV per Ce higher. The list leaves out further states, from +2.5 up.", "The ground state's Fermi level lies less than 0.1 eV below a gap of about 1.3 eV, with 2 holes between them for every 26 atoms. It is a half-metal, with its gap in the minority spin.", "The crystal comes out as a metal with its U, which suits insulators: a U favours moments, and an order of charges or orbitals that would open a gap can be missed."]}}